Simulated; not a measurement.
{"formula": "ZrTiCu2", "space_group": "Fm-3m", "property": "orbital make-up of the electronic states", "method": {"name": "r²SCAN, with Löwdin's projections of the states", "program": "our DFT code", "known_error": "In our tests on 61 crystals, our DFT code and VASP agreed within 0.05 eV on a centre and 1 point on a share nine times in ten, but another choice of orbitals often changes a share by 10 to 60% of itself, and typically moves a centre by 0.1 eV, or by 0.3 for an early metal's d and 0.7 for a metal's p."}, "notes": ["Our DFT code projects the states on free atoms' orbitals, made orthogonal by Löwdin's method, and our own script averages over energy, so counts and shares are approximate.", "A shell's centre is the mean energy of the middle 80% of its filled states, over all its element's atoms, and its marks are the means around their 10% and 90% points. Its count includes its share of the bonds, so a formally empty shell has one too.", "Energies are from the Fermi level, and states are counted down to −12 eV, or −17 for Zr 4d and Ti 3d. A shell may have gaps between its marks, so its centre is a mean and needn't be a level. Weight in a distant band can pull a mark far out, and the centre too.", "Densities of states are of both spins, and are converged to about 5%, except beside narrow peaks and in dips. Those at the Fermi level are averaged over about 0.1 eV, so beside a steep edge they take in its tail.", "The rest of the states lies in shells that aren't named, such as most elements' outer s, or in no orbital, as between the atoms. Most metals' empty p shells aren't projected on, so their neighbours' counts and shares take in part of that weight.", "The remaining notes are on the crystal's structure and ground state.", "r²SCAN can give a metal moments that are too large, or that the real one lacks, and can choose the wrong order."], "values": {"filled_shells": {"Zr 4d": {"electrons_per_atom": 3.4, "centre_eV": -2.14, "lower_mark_eV": -4.5, "upper_mark_eV": -0.3}, "Ti 3d": {"electrons_per_atom": 2.9, "centre_eV": -1.52, "lower_mark_eV": -4.1, "upper_mark_eV": -0.3}, "Cu 3d": {"electrons_per_atom": 9.6, "centre_eV": -3.39, "lower_mark_eV": -4.1, "upper_mark_eV": -2.5}}, "states_at_the_fermi_level_per_eV_per_atom": 0.51, "mean_states_per_eV_per_atom_in_ranges_from_the_fermi_level": {"−1.5 to 0 eV": 0.84, "−0.3 to 0 eV": 0.63, "0 to 0.3 eV": 0.49, "0 to 1.5 eV": 0.82}, "shares_at_the_fermi_level_percent": {"Zr 4d": 35, "Ti 3d": 28, "Cu 3d": 9, "the rest": 28}, "states_at_the_fermi_level_per_eV_per_atom_of_its_element": {"Zr 4d": 0.71, "Ti 3d": 0.57, "Cu 3d": 0.095}}, "structure": {"cell": {"a": 6.344}, "sites": [["Zr", "4a", 0, 0, 0], ["Ti", "4b", 0.5, 0.5, 0.5], ["Cu", "8c", 0.25, 0.25, 0.25]], "relaxed_in": "r²SCAN", "starting_structure": "a calculated one from the Alexandria database"}, "ground_state": {"method": "r²SCAN", "program": "our DFT code", "energy_above_hull_meV_per_atom": 57, "magnetic_order": "ferromagnetic"}, "notes_on_the_results": {"notes": ["Within 1.5 eV of the Fermi level the density of states, per eV and atom and averaged over about 0.1 eV, is highest (1.60) at +0.70 eV. It stays above half of that from +0.33 to +0.88 eV. Within 1.5 eV of the Fermi level it is lowest (0.41) at +1.05 eV."]}, "run_times": {"this_property": ["Our DFT code, r²SCAN single point with density of states (4 atoms, 10×10×10 k-mesh, 18×18×18 k-mesh for the density of states, spin-polarised): 32 s on 4 vCPUs (AMD EPYC)."]}}